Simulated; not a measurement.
{"formula": "TlCd(NO2)3", "space_group": "R3", "property": "point defect", "of": {"defect": "Tb on Cd's site"}, "method": {"name": "HSE06 supercell at one k-point, with the atoms held where r²SCAN left them after a search in PBEsol, and corrected for its size, with the 4f electrons of Tb held in the core, as many as Tb³⁺ has", "program": "VASP 6.6.1, with our DFT code for the band gap and the permittivities, and pydefect 0.10.1 for the correction", "known_error": "This sort of defect wasn't checked systematically, but donors' levels deeper than 0.1 eV were 0.3 eV from measured ones on average, and anion vacancies' 0.5 eV; any level at which the 4f shell of Tb gains or loses an electron is missing, and so is any charge that needs one."}, "notes": ["Charges from +1 to −3 were calculated, in a supercell of 88 atoms whose images lie 10.7 Å apart. There, at one mean-value k-point, away from Γ, VASP relaxed 25 defect structures with PBEsol, and then, with r²SCAN, the best at each charge that the defect held. A relaxation stops, often at its first step in the second functional, once it is predicted to gain under 4 meV more in the first or 8 meV in the second, and that gain is counted. One that runs out of steps may have up to 50 meV left. The size correction (after Kumagai and Oba) uses a static permittivity of 10.5 to 10.8 by axis.", "The remaining notes are on the crystal's structure and ground state.", "The gap of an oxide of Zn, Cd, In or tetravalent Sn in r²SCAN is often half the real one.", "With spin–orbit coupling a gap in r²SCAN is usually too narrow, so it needn't be nearer the real one than the gap without."], "caution": "Some of these results are doubtful; see the notes after them.", "values": {"stable_charges": null, "transition_levels": null}, "structure": {"cell": {"a": 7.615, "c": 9.151}, "sites": [["Tl", "3a", 0, 0, 0], ["Cd", "3a", 0, 0, 0.4758], ["N", "9b", 0.1699, 0.7814, 0.32], ["O", "9b", 0.0013, 0.7671, 0.2945], ["O", "9b", 0.1119, 0.3764, 0.4265]], "relaxed_in": "r²SCAN", "starting_structure": "a calculated one from the Materials Project"}, "ground_state": {"method": "r²SCAN", "program": "our DFT code", "energy_above_hull_meV_per_atom": 106, "magnetic_order": "none"}, "notes_on_the_results": {"notes": ["VASP then ran HSE06 on five of the defect's structures and on the perfect cell, with the atoms held. Those are the states that were stable in r²SCAN or might become so, and the hybrid hasn't tested any other charge. The valence-band top is the perfect cell's highest level, moved by r²SCAN's step from its k-point to the true top, and the gap of 3.9 eV is HSE06's by our DFT code. These values leave out spin–orbit coupling, which narrows the ground state's gap by 0.14 eV.", "Its levels in HSE06 aren't settled, since not every run finished soundly.", "Counting from the valence-band top, the study from r²SCAN's energies, in the same gap, has (+1/0) at 2.46 eV; (0/−1) at 2.83 eV; (−1/−2) at 3.05 eV; (−2/−3) at 3.62 eV. Not all of that study's levels are settled.", "These further numbers aren't settled. By HSE06's own states, at +1, 0, −1 and −2, (+1/0) lies 1.25 eV below the conduction-band bottom, (0/−1) lies 0.88 eV below the conduction-band bottom and (−1/−2) lies 0.63 eV below the conduction-band bottom.", "The remaining notes are on the crystal's structure and ground state.", "Learned potentials relaxed some other structures of this formula and put them higher, and DFT didn't calculate them, so one may still be lower."]}, "run_times": {"this_property": ["Our DFT code, r²SCAN single point (11 atoms, 250 k-points): 20 s on 4 vCPUs (Intel Xeon).", "Our DFT code, HSE06 single point with band energies (11 atoms, 54 k-points, bands at 2 k-points): 25 s on 16 vCPUs (AMD EPYC).", "Our DFT code, r²SCAN single point with band energies (11 atoms, 128 k-points, bands at 4 k-points): 13 s on 4 vCPUs (Intel Xeon).", "Our DFT code, r²SCAN DFPT Γ-point phonons, permittivity and Born charges with their ground state (11 atoms, 108 k-points, further k-points of its own for the field's response): 20 s on 16 vCPUs (AMD EPYC).", "pydefect, finite-size charge corrections, 31 runs: 2 to 4 s each on 4 vCPUs, summing to 78 s.", "Its runs, timed or not, include those on the perfect crystal, and the semilocal search for the defect's structures."]}}